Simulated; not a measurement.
{"formula": "Ag2Al2TeS3", "space_group": "C2", "property": "spin–orbit splittings at the band edges", "method": {"name": "r²SCAN with spin–orbit coupling", "program": "dft", "known_error": "In our tests on 11 semiconductors with no atom heavier than tellurium, r²SCAN's split-off energies were typically 5% under the measured ones (in Carrier and Wei, arXiv:cond-mat/0403409), while its gaps are usually too narrow, and its spin splittings have had only one test against measurement (Sakano et al., arXiv:1205.3005)."}, "notes": ["The bands, and so the gap, were made self-consistent with spin–orbit coupling, with no atom moved.", "Coordinates of k are in the reciprocal axes of the conventional cell.", "The remaining notes are on the crystal's structure and ground state.", "r²SCAN puts Cu's and Ag's filled d levels too high, so such a compound's gap is typically 0.6 to 1.1 eV too narrow, and can close."], "structure": {"cell": {"a": 12.043, "b": 5.796, "c": 6.028, "beta": 117.45}, "sites": [["Ag", "4c", 0.1412, 0, 0.8708], ["Al", "4c", 0.1313, 0.544, 0.3967], ["Te", "2a", 0, 0.3008, 0], ["S", "2b", 0, 0.7446, 0.5], ["S", "4c", 0.2496, 0.2874, 0.6989]], "relaxed_in": "r²SCAN", "starting_structure": "a calculated one from the Open Quantum Materials Database"}, "values": {"r²SCAN_gap_without_the_coupling_eV": 2.07, "r²SCAN_gap_with_the_coupling_eV": 2.0, "valence_top_at": "near k = (0.74, 0.01, −0.35)", "conduction_bottom_at": "Γ", "valence_spin_splitting_meV": 110, "conduction_spin_splitting_meV": 0, "conduction_spin_splitting_coefficient_α_eV_Å": 0.05}, "ground_state": {"method": "r²SCAN", "program": "dft", "energy_above_hull_meV_per_atom": 49, "magnetic_order": "none"}, "notes_on_the_results": {"notes": ["Without the coupling, neither edge is a threefold level that lies clear of the other bands, so no split-off energy is given.", "Spins at the valence edge: the band's two branches lie 114 meV apart. The edge lies 0.168 Å⁻¹ from the zone-boundary point k = (1, 0, −0.5), where time reversal makes them meet, and 115 meV higher than the band there. That is more than the splitting, so the edge has been moved by something else, and no linear coefficient describes it. Close to that point the band's branches part by 2αk, with α of 0.99 eV Å roughly along [2 0 −3] and 0.13 across it, which doesn't count as the edge's.", "Spins at the conduction edge: the band's two branches lie within 1 meV of each other. Near Γ they part by 2αk, with a linear coefficient α of 0.05 eV Å roughly along [1 0 2] and next to nothing across it. The spins mix Rashba's pattern with Dresselhaus's. Their component along any one axis makes up at most 85% of their squared length, with each direction of k weighted by its splitting squared. By the same measure, Rashba's pattern makes up 46%."]}, "run_times": {"this_property": ["r²SCAN+SOC single point with band energies (8 atoms, 60 k-points, with a search for the band edges over many further k-points): 18 s on 16 vCPUs (AMD EPYC)."]}}